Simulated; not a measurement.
{"material": "amorphous Ga₀.₉Hf₀.₁O₁.₅₅ on InP", "family": "amorphous insulators on silicon, germanium and other cubic channels", "design": {"channel": "InP", "host": "Ga", "guest": "Hf", "share": 0.1, "nitrogen": 0}, "what": "band alignment of amorphous Ga₀.₉Hf₀.₁O₁.₅₅ and InP(001), as the mean of 10 stacks", "method": "A stack is periodic, with two abrupt interfaces on InP(001), and has no native oxide, interlayer, hydrogen or fixed charge. Both of the channel's faces end in In. The insulator has just enough extra anions to take the electrons of the faces' cut bonds. The insulator was melted and quenched between the faces by the learned potential PET-MAD, with every mass set to 25 u, under restraints that keep the channel whole, its back bonds free of anions, the anions apart and the film unpolarised. Then r²SCAN relaxed it for up to about eight steps at one k-point, with the channel's inner planes held, and lined up the two sides by the potentials at their atoms. The insulator's edges are medians over 6 cells of the glass alone, which PET-MAD quenched and r²SCAN relaxed. They are from PBE0 with 1/ε∞ of exact exchange, in one snapshot of PET-MAD's zero-point and 300 K vibrations. The channel's edges are HSE06's at r²SCAN's lattice, with the valence edge raised as spin–orbit coupling raises r²SCAN's. The code is our DFT code, but for the channel's lattice and spin–orbit shift and the glass's ε∞, which are VASP's. The optical permittivity is from r²SCAN in VASP.", "check_against_measurements": {"summary": "This method failed its check, against internal photoemission from one group on 12 channels and photoemission from seven groups on silicon. Between channels, a change in the insulator's conduction edge over the channel's valence edge was 0.68 eV off (root mean square), where 0.5 was allowed and predicting no change gives 0.70. A change of insulator was 0.69 eV off for electrons, against 0.64, and 0.87 for holes, against 0.92. Without silica, both were about twice as far off as predicting no change. Against internal photoemission, the conduction edges of insulators other than silica lay 0.5 eV too low on silicon, on average, and 0.5 eV too high on germanium. Barriers for holes were 0.7 eV too high on average, and Al₂O₃'s and HfO₂'s on silicon 0.9 to 2.3 eV too high. Nine of the alloy channels weren't compared, SiGe among them. The channel's gap, which the barrier for electrons subtracts, is unchecked, as are the density, the permittivity and the bonds.", "properties": {}}, "caveats": ["The potential feels no long-range field, and it sets where the ions near the interface end up, and so the interface's dipole. Melting eight pairs again in r²SCAN moved their mean barriers by up to 0.7 eV, and the standard errors leave that out.", "A stack has a gap if r²SCAN gives it over 0.3 eV at its one k-point. The others are averaged in, and the mean is unsound if they are the majority.", "By our own rule, a cell is partly crystallised if its cations' strongest Bragg peak is over half a perfect crystal's. Glassy ones have 0.15 to 0.4 of it, and some lie between.", "The hybrid's gaps of these glasses can miss those of real films by about 2 eV either way. Silica's is 9.9 eV against a measured 8.9 (Afanas'ev and Stesmans, 2000)."], "percent_of_stacks_with_a_gap": 100.0, "channel_gap_ev": 1.329, "values": {"electron_barrier_ev": 0.848, "hole_barrier_ev": 2.694, "insulator_gap_ev": 4.871, "density_g_cm3": 5.548, "optical_permittivity": 3.504}, "standard_errors_of_sampling": {"electron_barrier_ev": 0.098, "hole_barrier_ev": 0.098, "insulator_gap_ev": 0.115, "density_g_cm3": 0.058, "optical_permittivity": 0.046}, "standard_deviation_between_stacks_ev": 0.239, "with_the_glass_edges_from": {"r2scan": {"electron_barrier_ev": 0.142, "hole_barrier_ev": 1.473}, "hse06": {"electron_barrier_ev": 0.502, "hole_barrier_ev": 2.246}, "dielectric_dependent_pbe0_at_rest": {"electron_barrier_ev": 0.97, "hole_barrier_ev": 2.901}}, "partly_crystallised_but_counted_with_the_rest": {"stacks": "0 of 10", "cells_of_the_glass": "0 of 6"}, "definitions": "The barrier for holes is the channel's valence edge less the insulator's, and that for electrons is the insulator's conduction edge less the channel's. By our own rule, the glass's valence edge passes over one filled level for every 20 anions, which in oxides usually puts it 0.2 to 0.7 eV under the highest, and with nitrogen can put it further. Its conduction edge passes over up to as many empty levels that are spread over fewer than ten atoms.", "run_times": ["r²SCAN and HSE06 on the channel's crystal in our DFT code (8 atoms): 28 s on 16 vCPUs (AMD EPYC).", "melt, quench and vibrations of the glass with PET-MAD, 6 runs (120 atoms): 2,593 to 2,874 s each on 4 vCPUs (AMD EPYC).", "r²SCAN relaxation of the glass in our DFT code, 6 runs (120 atoms): 208 to 909 s each on 16 vCPUs (AMD EPYC, Intel Xeon).", "levels of the glass in our DFT code, once with HSE06 and twice with dielectric-dependent PBE0, 6 runs (120 atoms): 415 to 1,217 s each on 16 vCPUs (AMD EPYC, Intel Xeon).", "melt and quench of the insulator on the channel with PET-MAD, 10 runs (263 atoms): 613 to 1,457 s each on 16 vCPUs (AMD EPYC, Intel Xeon).", "r²SCAN relaxation of the stack in our DFT code, 10 runs (263 atoms): 248 to 883 s each on 16 vCPUs (AMD EPYC, Intel Xeon)."]}